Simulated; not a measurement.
{"formula": "TaFeCoGa", "space_group": "F-43m", "property": "relaxed structure and formation energy", "method": {"name": "r²SCAN", "program": "dft", "known_error": "On magnetic metals in our tests, it missed measured formation enthalpies by 0.08 eV per atom and volumes by 2% on average. Its competing phases and elements may have used any of our builds. Put on one zero, their energies agreed within 0.13 meV per atom in nine of ten, but about one magnetic run in fifty ended in another state."}, "notes": ["A learned potential took the relaxation's first steps, and DFT finished it. No distortion of lower symmetry was looked for, except any that an order of spins or orbitals brings, so the crystal may be unstable against one.", "The values with spin–orbit coupling rest on a further run, with no atom moved and the spins started along c. All the others leave it out.", "The hull is built from a list of measured and predicted phases of these elements, in the same method. Most of those were relaxed by a learned potential and then loosely by DFT, which in a few left the potential's cell as it was.", "In our tests the cohesive energies of 22 transition metals missed by 0.4 eV per atom on average, and a compound carries its elements' errors in proportion.", "The states at the Fermi level are averaged over about 0.1 eV.", "Our list of phases has no other structure of this formula, so none was compared.", "r²SCAN puts the magnetic metals Cr, Fe and Co too low in energy beside many of their compounds, so one that has been made can seem unstable, most of all where that element is among its competing phases. In our tests, the formation energies of CoSb, Co₂P, Zr₂Co, HfCo₂, FeGe, FeSi and Cr₃Si lay about 0.1 to 0.2 eV per atom above measured ones, but those of Pt's alloys with Cr or Fe (CrPt₃, FePt, FePt₃ and Fe₃Pt) lay about as far below.", "r²SCAN can give a metal moments that are too large, or that the real one lacks, and can choose the wrong order."], "caution": "Some of these results are doubtful; see the notes after them.", "structure": {"cell": {"a": 5.929}, "sites": [["Ta", "4a", 0, 0, 0], ["Fe", "4c", 0.25, 0.25, 0.25], ["Co", "4d", 0.75, 0.75, 0.75], ["Ga", "4b", 0.5, 0.5, 0.5]], "relaxed_in": "r²SCAN", "before_relaxation": {"source": "a calculated one from the Open Quantum Materials Database", "space_group": "F-43m", "cell": {"a": 5.93}, "sites": [["Ta", "4a", 0, 0, 0], ["Fe", "4c", 0.25, 0.25, 0.25], ["Co", "4d", 0.75, 0.75, 0.75], ["Ga", "4b", 0.5, 0.5, 0.5]]}}, "values": {"formation_energy_eV_per_atom": -0.26, "energy_above_hull_meV_per_atom": 30, "cohesive_energy_eV_per_atom": 5.31, "band_gap_eV": 0.0, "states_at_fermi_level_per_eV_per_atom": 0.28, "unenhanced_sommerfeld_coefficient_mJ_per_K2_per_mol_of_atoms": 0.66, "density_g_per_cm3": 11.65, "volume_Å3_per_atom": 13.03, "magnetic_order": "antiferromagnetic", "kind_of_order_is_decided_in_this_method": true, "net_moment_μB_per_formula_unit": 0.0, "formation_energy_with_spin_orbit_eV_per_atom": -0.261, "band_gap_with_spin_orbit_eV": 0.0, "states_at_fermi_level_with_spin_orbit_per_eV_per_atom": 0.28, "dimensions_of_bonding": 3, "is_polar": false, "nearest_neighbours_Å": {"Co–Ga": 2.57, "Fe–Ga": 2.57, "Ta–Fe": 2.57}, "neighbours": {"Ta": "4 Fe at 2.57 Å, 4 Co at 2.57 Å and 6 Ga at 2.96 Å", "Fe": "4 Ga at 2.57 Å, 4 Ta at 2.57 Å and 6 Co at 2.96 Å", "Co": "4 Ga at 2.57 Å, 4 Ta at 2.57 Å and 6 Fe at 2.96 Å", "Ga": "4 Fe at 2.57 Å, 4 Co at 2.57 Å and 6 Ta at 2.96 Å"}, "lowest_mixture_of_other_formulas": [{"formula": "Co2TaGa", "space_group": "Fm-3m", "share_of_atoms": 0.36, "formation_energy_eV_per_atom": -0.37, "structure_is_from": "the Materials Project"}, {"formula": "Ta3Ga2", "space_group": "P4/mbm", "share_of_atoms": 0.267, "formation_energy_eV_per_atom": -0.364, "structure_is_from": "the Materials Project"}, {"formula": "Fe3Ga", "space_group": "Pm-3m", "share_of_atoms": 0.213, "formation_energy_eV_per_atom": -0.126, "structure_is_from": "the Materials Project"}, {"formula": "Fe9Co7", "space_group": "Pm-3m", "share_of_atoms": 0.16, "formation_energy_eV_per_atom": -0.205, "structure_is_from": "the Materials Project"}], "energy_above_that_mixture_meV_per_atom": 30}, "notes_on_the_results": {"notes": ["The formation energy is relative to bcc Ta, ferromagnetic bcc Fe, ferromagnetic fcc Co (lower in r²SCAN than its usual form) and α-Ga.", "In its magnetic order, a distortion strains the crystal by up to 2.6%, which is averaged out in the structure that is given.", "Its electrons could fill whole bands, but these overlap the next by at least 1.52 eV."]}, "run_times": {"relaxation_and_ground_state": ["The learned potential PET-OMat, first guess at the structure, which DFT may not use (4 atoms): 8 s on 4 vCPUs (AMD EPYC).", "r²SCAN single point, 15 runs: from 6 s (4 atoms, 1,024 k-points, light settings) to 38 s (8 atoms, 768 k-points, spin-polarised) on 4 vCPUs (AMD EPYC), summing to 4.3 min.", "r²SCAN single point, 4 runs (16 atoms, spin-polarised): from 8 s to 77 s (both of those: 256 k-points, light settings) on 16 vCPUs (AMD EPYC), summing to 2.6 min.", "r²SCAN relaxation, 3 runs (4 atoms, 9×9×9 k-mesh, spin-polarised): from 10 s (4 steps) to 16 s (7 steps) on 4 vCPUs (AMD EPYC), summing to 37 s.", "r²SCAN relaxation, 6 runs (spin-polarised): from 12 s (8 atoms, 360 k-points, 2 steps) to 26 s (8 atoms, 360 k-points, 11 steps) on 16 vCPUs, summing to 1.7 min.", "r²SCAN single point, 2 runs (4 atoms, spin-polarised, light settings): 12 s (9×9×9 k-mesh) and 14 s (1,024 k-points) on 4 vCPUs (AMD EPYC).", "r²SCAN single point with band energies (8 atoms, 768 k-points, bands at 207 k-points, spin-polarised): 21 s on 16 vCPUs (AMD EPYC).", "r²SCAN single point with density of states (8 atoms, 245 k-points, 1,960-point k-mesh for the density of states, spin-polarised): 17 s on 16 vCPUs (AMD EPYC).", "r²SCAN+SOC single point with density of states (8 atoms, 245 k-points, 1,960-point k-mesh for the density of states): 32 s on 16 vCPUs (AMD EPYC).", "Together these used 1.8 vCPU-hours."]}}